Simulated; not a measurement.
{"fragment": "Sc(Me-amd)3", "formula": "ScC12H27N6", "covered_by": "Me-amd*, 4 in the cell, or 2.0 a nm²", "abbreviations": {"Me-amd": "N,N'-dimethylacetamidinate, C4H9N2"}, "face": "Al₃Sc(111)", "about": "Part of a network of reactions for the thermal atomic layer deposition of Al3Sc on itself. The slab was cut from the crystal at rev-vdW-DF2's lattice (a = 4.094 Å), and is 7.3 Å thick, with its lowest 50% of atoms held and Al and Sc outermost. In rev-vdW-DF2 it had the lowest surface energy of 9 endings of 5 low-index faces that aren't polar, each in its smallest cell, at chemical potentials midway between those of the film's equilibria with its two neighbouring solids. In rev-vdW-DF2's tests of this slab with Cl, CO and an adatom, a finer k-mesh than the energies' moved an energy of adsorption by up to 0.03 eV (2.3%), a wider cell (where the site was the same) by 0.04 eV (2.8%), and more held layers by 0.11 eV (7.6%), where the percentages are of those energies' mean size.", "method": "Plane-wave PAW DFT in our DFT code. rev-vdW-DF2 made the structures and vibrations, from starts that learned potentials proposed, and r²SCAN+rVV10, optB88-vdW and RPBE are single points on those structures. optB88-vdW is close kin to rev-vdW-DF2, so their agreement shows little. RPBE has no dispersion, so it binds large fragments too weakly, to the slab and to each other. A star marks what is adsorbed. Energies are electronic, with no zero-point energy unless they say so. PET-MAD ran with D3 dispersion. The slab is Al84Sc28, with its lowest 56 atoms held, in a cell of 2.03 nm² by 32.5 Å, with a dipole correction. Its k-mesh is 2×2 shifted for structures and 2×2 shifted for energies, which are extrapolated from a Gaussian smearing of 0.2 eV. Each energy had a search for lower electronic states. rev-vdW-DF2's also tested for a magnet, and the other methods have spin only where it found one. In a bond or a structure the slab's atoms are marked (s) and the layer's (l), and z is from the slab's highest atom under the layer alone. Atoms count as bonded within 1.22 times the sum of their covalent radii plus 0.1 Å, and hollows of different stacking aren't told apart. Wavenumbers are with the slab held still, so by the reduced mass the stretch of a bond to one of its atoms is too low, by up to about half where that atom is much the lighter. The layer is held still too, so the stretch of a heavy atom's bond to one of its light atoms can be several times too low. The layer's copies are spectators, and whatever the equation names is added to them. Every structure has that same count, which stay whole on the slab but are arranged anew, and its energy is taken against the layer alone, as its own search arranged it, which needn't be the lowest way. What is added can squeeze the spectators into the rest of a small cell, which can cost more than on a wide face at this coverage. Only a metal atom that is added, bare or in a complex, may bond to spectators, and not if one of its ligands is their like. Any other bond to one counts as another species, and so as another step. Whether such a layer would form, or last at a process's temperature, isn't tested here.", "the_layer_alone_in_rev-vdW-DF2": {"copies_by_their_bonds": {"C to 1 Al and 1 Sc; N to 1 Al and 1 Sc (×2)": 3, "N to 1 Al; N to 1 Sc": 1}}, "known_errors": ["Against 9 binding energies of H, O and small molecules on Ru, Rh and Ir, derived from measurements, the mean absolute error was 0.33 eV (29% of the mean size) in rev-vdW-DF2, 0.49 (43%) in r²SCAN+rVV10, 0.33 (29%) in optB88-vdW and 0.29 (25%) in RPBE. In rev-vdW-DF2, all of them were too strong. RPBE's error is mostly that of NH₃ and two alkanes, which it binds too weakly or not at all. In rev-vdW-DF2, 7 differences between them of over 0.2 eV (0.61 on average) were 25% off, and 100% had the right sign. So rev-vdW-DF2 missed our pass mark (0.2 eV and 25%, with differences under 50% off and 85% right in sign). Trends between faces are barely tested. No measured case had a halogen, a precursor or a large ligand, or was on Mo or a compound.", "In all 26 whole reactions that were checked against tabulated enthalpies (of metal halides, carbonyls and RuO₄), all four methods put the way from the gaseous precursor to the film too far uphill, by a mean 1.6 to 1.9 eV a molecule (47% to 57% of the mean size). Their spread doesn't show this error, and how it's shared among the steps is unknown.", "That check is of clean faces. Among spectators only two values were checked, water's binding among O on Ru and CO's barrier to burning among O on Rh (with 0.44 of a layer, against the measured 0.5), and the mean absolute error was 0.18 eV (20% of the mean size) in rev-vdW-DF2, 0.33 (37%) in r²SCAN+rVV10, 0.18 (21%) in optB88-vdW and 0.27 (30%) in RPBE. These are too few for a pass.", "A lower arrangement may exist. A fragment that is no step's reactant has seldom had such a start.", "Of 161 random states and tops on covered faces, a search twice as long from another seed found one lower by over 0.1 eV for 29 (18%), by 1.12 eV at most, and only a higher one for 25. It found one for 1 of the 2 that had none.", "In 14 random cases with no spin in the narrower cells, VASP's r²SCAN+rVV10 gave the saddles' heights over their two ends within 0.008 eV of this program's on average (1.0% of their mean size), and 0.04 eV at worst."], "search": "The learned potential PET-MAD relaxed 56 starts, and then 32 changes to the lowest. The starts brought the free molecule down onto the layer or into a hole in it, or took its poses from the clean face, so a lower form may lie behind a barrier. Another learned potential relaxed the lowest again. DFT relaxed 5 of the proposed structures.", "reaction": "Sc(Me-amd)3(g) → Sc(Me-amd)3*", "its_energy_eV": {"covered": {"rev-vdW-DF2": -0.78, "r²SCAN+rVV10": -0.84, "optB88-vdW": -1.1, "RPBE": 0.53, "range": "1.63 eV, 201% of their mean size (0.32 eV without RPBE)", "signs": "differ, but only by RPBE's"}, "clean": {"rev-vdW-DF2": -2.61, "r²SCAN+rVV10": -2.73, "optB88-vdW": -2.78, "RPBE": 0.24}}, "rise_from_the_clean_face_eV": {"rev-vdW-DF2": 1.83, "r²SCAN+rVV10": 1.88, "optB88-vdW": 1.68, "RPBE": 0.29, "range": "1.59 eV, 112% of their mean size (0.20 eV without RPBE)", "signs": "agree"}, "in_rev-vdW-DF2": {"bonded": "it lies clear of the slab", "bonded_on_the_clean_face": "Sc to 3 Al and 1 Sc; N to 1 Sc (×2); N to 1 Al", "bonds_to_the_slab_Å": "none, and the nearest contact is 3.75 Å", "own_bonds_Å": {"Sc1–N6": 2.22, "C2–N6": 1.44, "Sc1–C7": 2.63, "N6–C7": 1.34, "C7–C8": 1.51, "Sc1–N12": 2.2, "C7–N12": 1.34, "N12–C13": 1.44, "Sc1–N21": 2.2, "C17–N21": 1.45, "Sc1–C22": 2.58, "N21–C22": 1.34, "C22–C23": 1.51, "Sc1–N27": 2.2, "C22–N27": 1.34, "N27–C28": 1.44, "Sc1–N36": 2.19, "C32–N36": 1.44, "Sc1–C37": 2.6, "N36–C37": 1.34, "C37–C38": 1.51, "Sc1–N42": 2.21, "C37–N42": 1.34, "N42–C43": 1.45}, "bader_charge_e": -0.02, "bader_charges_e": {"Sc1": 1.99, "C2": 0.37, "N6": -1.2, "C7": 0.99, "C8": -0.0, "N12": -1.2, "C13": 0.37, "C17": 0.37, "N21": -1.19, "C22": 0.99, "C23": 0.0, "N27": -1.19, "C28": 0.37, "C32": 0.38, "N36": -1.21, "C37": 0.99, "C38": 0.0, "N42": -1.2, "C43": 0.36}, "work_function_eV": {"the_layer_alone": 3.23, "with_it": 3.18}, "wavenumbers_cm-1": "21 25 28 31 36 42 43 48 51 53 72 74 79 84 101 103 121 124 133 134 144 147 156 158 159 161 166 179 186 206 235 243 247 256 258 259 298 328 331 333 369 388 539 542 545 548 550 558 563 565 570 783 783 786 941 942 943 1004 1004 1005 1050 1052 1055 1075 1075 1079 1088 1090 1092 1110 1111 1113 1134 1134 1137 1188 1193 1205 1337 1338 1338 1372 1374 1385 1395 1395 1398 1414 1415 1416 1421 1422 1422 1436 1437 1439 1441 1442 1443 1443 1445 1448 1450 1450 1453 1460 1462 1466 1507 1511 1523 2851 2854 2859 2861 2862 2866 2888 2889 2891 2898 2903 2905 2938 2945 2949 2978 2979 2983 2986 2994 2995 2996 2999 3012 3048 3053 3065", "to_the_nearest_spectators_Å": ["H15–H(l) 2.29", "H39–H(l) 2.33", "H5–H(l) 2.90"], "structure_Å": "Sc1 0.00 0.00 6.55; C2 2.71 -2.08 5.87; H3 3.49 -2.03 6.65; H4 3.23 -2.31 4.91; H5 2.07 -2.94 6.10; N6 1.89 -0.90 5.80; C7 2.37 0.29 5.43; C8 3.75 0.52 4.87; H9 4.33 -0.40 4.82; H10 4.29 1.25 5.49; H11 3.68 0.95 3.86; N12 1.50 1.30 5.59; C13 1.80 2.63 5.12; H14 2.70 3.07 5.60; H15 1.96 2.66 4.03; H16 0.95 3.29 5.35; C17 1.97 -0.14 9.33; H18 2.75 0.63 9.18; H19 1.81 -0.24 10.42; H20 2.39 -1.10 8.98; N21 0.75 0.13 8.61; C22 0.09 1.28 8.79; C23 0.49 2.30 9.82; H24 0.83 1.82 10.74; H25 -0.34 2.98 10.06; H26 1.32 2.91 9.43; N27 -0.91 1.45 7.92; C28 -1.70 2.66 7.89; H29 -1.10 3.58 7.74; H30 -2.41 2.60 7.05; H31 -2.30 2.80 8.81; C32 -1.73 -3.00 6.83; H33 -2.65 -2.98 7.45; H34 -1.90 -3.73 6.02; H35 -0.92 -3.38 7.47; N36 -1.36 -1.70 6.33; C37 -2.18 -1.00 5.53; C38 -3.55 -1.51 5.16; H39 -4.12 -0.77 4.60; H40 -4.11 -1.78 6.07; H41 -3.47 -2.42 4.55; N42 -1.67 0.16 5.11; C43 -2.42 1.08 4.29; H44 -1.81 1.99 4.12; H45 -3.37 1.41 4.75; H46 -2.67 0.67 3.29; H(l) 1.61 4.72 3.10; H(l) -5.05 -0.67 2.46; H(l) 2.74 -5.29 4.53"}, "notes": ["Sc(Me-amd)3* is bound differently on the clean face (Sc to 3 Al and 1 Sc; N to 1 Sc (×2); N to 1 Al), so the two faces' values are of unlike states."], "run_times": ["a search for a fragment's layers with the learned potential PET-MAD (247 atoms): 7,625 s on 16 vCPUs (AMD EPYC).", "anneals by molecular dynamics, and relaxations with a learned potential, and not DFT (172 atoms): 114 s on one shared H100.", "relaxations with a learned potential, and not DFT, 2 runs (172 to 218 atoms): 2 s each on one shared H100.", "rev-vdW-DF2 relaxation of a slab in our DFT code, 9 runs (172 to 218 atoms): 374 to 3,760 s each on 16 vCPUs (AMD EPYC, Intel Xeon).", "rev-vdW-DF2 single point on a slab in our DFT code, with a search for lower electronic states, 8 runs (172 to 218 atoms): 70 to 759 s each on 16 vCPUs (AMD EPYC, Intel Xeon).", "a search for a fragment's poses with the learned potential PET-MAD (158 atoms): 4,463 s on 16 vCPUs (AMD EPYC).", "a search for a fragment's poses among spectators with the learned potential PET-MAD (218 atoms): 4,257 s on 16 vCPUs (Intel Xeon).", "r²SCAN+rVV10 single point on a slab in our DFT code, with a search for lower electronic states, 4 runs (172 to 218 atoms): 343 to 578 s each on 16 vCPUs (Intel Xeon).", "optB88-vdW single point on a slab in our DFT code, with a search for lower electronic states, 4 runs (172 to 218 atoms): 63 to 137 s each on 16 vCPUs (AMD EPYC, Intel Xeon).", "RPBE single point on a slab in our DFT code, with a search for lower electronic states, 4 runs (172 to 218 atoms): 61 to 225 s each on 16 vCPUs (AMD EPYC, Intel Xeon).", "rev-vdW-DF2 force constants of an adsorbate by finite differences in our DFT code, 8 runs (218 atoms): 1,024 to 5,623 s each on 16 vCPUs (AMD EPYC, Intel Xeon).", "rev-vdW-DF2 relaxation with a molecule's height held in our DFT code, with the learned potential PET-MAD choosing the steps (218 atoms): 1,305 s on 16 vCPUs (Intel Xeon)."]}